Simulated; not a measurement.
{"formula": "ScCuZn", "space_group": "Amm2", "property": "plasma frequency and Fermi velocity", "method": {"name": "r²SCAN", "program": "The DFT code and BoltzTraP2 26.3.1", "known_error": "In our tests on 28 metals, its plasma frequencies missed the measured ones by 13% in the median and were mostly too high, most of all in the magnets Fe and FeSn, at 1.7 and 2.6 times the measured."}, "notes": ["BoltzTraP2 interpolated the bands from 1296 irreducible k-points. The sums over the Fermi surface are at 300 K, without spin–orbit coupling. The plasma frequency is Drude's, unscreened. All electrons are taken to have one mean free path λ, which isn't calculated. Correlations that make electrons heavier are left out."], "values": {"plasma_frequency_eV": 3.49, "rms_fermi_velocity_1e5_m_per_s": 3.46, "resistivity_times_mean_free_path_1e-16_ohm_m2": 15.0, "lowest_plasma_frequency_eV": 2.42, "highest_plasma_frequency_eV": 3.97, "resistivity_times_mean_free_path_along_best_axis_1e-16_ohm_m2": 12.1, "resistivity_times_mean_free_path_along_worst_axis_1e-16_ohm_m2": 28.1}, "structure": {"cell": {"a": 8.269, "b": 5.116, "c": 8.825}, "sites": [["Sc", "4c", 0.186, 0, 0], ["Sc", "4c", 0.2992, 0, 0.3317], ["Cu", "4c", 0.2507, 0, 0.6675], ["Cu", "4d", 0, 0.2498, 0.2545], ["Zn", "2a", 0, 0, 0.5051], ["Zn", "2b", 0.5, 0, 0.8344], ["Zn", "4e", 0.5, 0.2483, 0.0821]], "relaxed_in": "r²SCAN", "starting_structure": "a calculated one from the Materials Project"}, "ground_state": {"method": "r²SCAN", "program": "dft", "energy_above_hull_meV_per_atom": 12, "magnetic_order": "none"}, "notes_on_the_results": {"notes": ["The plasma frequency is 3.97 eV along c, 3.87 along b and 2.42 along a, with a root mean square of 3.49. On their own k-mesh, these sums have 0.61 states per eV and atom at the Fermi level.", "The resistivity times λ is 12.1 × 10⁻¹⁶ Ω m² along c, 12.2 along b and 28.1 along a, with a harmonic mean of 15.0.", "The remaining notes are on the crystal's structure and ground state.", "The crystal lies 12 meV per atom above another structure of this formula, one from OQMD in space group P-62m."]}, "run_times": {"this_property": ["r²SCAN single point with band energies, 8 runs (12 atoms, 256 k-points): from 16 s (bands at 78 k-points) to 49 s (bands at 648 k-points) on 16 vCPUs, summing to 4.4 min.", "BoltzTraP2, band interpolation and Boltzmann transport, 4 runs (12 atoms, 9 bands): from 2 s (78 irreducible k-points) to 10 s (1,296 irreducible k-points) on 4 vCPUs (AMD EPYC), summing to 21 s.", "Together these used 72 vCPU-minutes."]}}